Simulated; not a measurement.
{"step": "SiHCl2* → SiHCl* + Cl*", "face": "CoSi(100)", "about": "Part of a network of reactions for the thermal atomic layer deposition of CoSi on itself. The slab was cut from the crystal at rev-vdW-DF2's lattice (a = 4.419 Å), and is 7.5 Å thick, with its lowest 50% of atoms held and Co and Si outermost. In rev-vdW-DF2 it had the lowest surface energy, by only 1 to 3%, of 29 endings of 6 low-index faces that aren't polar, each in its smallest cell, at chemical potentials midway between those of the film's equilibria with its two neighbouring solids. In rev-vdW-DF2's tests of this slab with Cl, CO and an adatom, a finer k-mesh than the energies' moved an energy of adsorption by up to 0.008 eV (0.5%), a wider cell (where the site was the same) by 0.005 eV (0.3%), and more held layers by 0.01 eV (0.7%), where the percentages are of those energies' mean size. The clean slab has no moment in rev-vdW-DF2, but r²SCAN+rVV10 has a magnetic state that is 20 meV an atom lower, which isn't used.", "method": "Plane-wave PAW DFT in our DFT code. rev-vdW-DF2 made the structures and vibrations, from starts that learned potentials proposed, and r²SCAN+rVV10, optB88-vdW and RPBE are single points on those structures. optB88-vdW is close kin to rev-vdW-DF2, so their agreement shows little, and RPBE has no dispersion, so it binds large fragments too weakly. A star marks what is adsorbed. Each fragment is alone in its cell on a clean face, where a film that grows is crowded and rough. Energies are electronic, with no zero-point energy unless they say so. The slab is Co48Si48, with its lowest 48 atoms held, in a cell of 1.17 nm² by 25 Å, with a dipole correction. Its k-mesh is 2×2 shifted for structures and 3×3 for energies, which are extrapolated from a Gaussian smearing of 0.2 eV. Each energy had a search for lower electronic states. rev-vdW-DF2's also tested for a magnet, and the other methods have spin only where it found one. Wavenumbers are with the slab held still, so by the reduced mass the stretch of a bond to one of its atoms is too low, by up to about half where that atom is much the lighter. Reactants and products are each at their lowest found, and apart, from runs that aren't among those timed here. Atoms count as bonded within 1.22 times the sum of their covalent radii plus 0.1 Å, and hollows of different stacking aren't told apart.", "search": "The learned potential PET-MAD began 18 scans and 40 guesses with the bonds half made, and refined the lowest, which it also tried at 24 other places. Another learned potential climbed from 32 copies of the lowest tops. DFT tried 3 of the lowest paths, and a lower one may exist. Moves between sites and conformers are taken to be faster than the step. One calculator jumped between all these structures, which is the likely cause of any warning on its trajectory's energy.", "known_errors": ["Against 15 barriers of small molecules on Ru, Rh, Ir and NiAl, derived from measurements (three are those of functionals that match molecular beams, one of them RPBE), the mean absolute error was 0.41 eV (46% of the mean size) in rev-vdW-DF2, 0.50 (55%) in r²SCAN+rVV10, 0.35 (39%) in optB88-vdW and 0.16 (18%) in RPBE. On average rev-vdW-DF2 put the 7 from the gas 0.56 eV (77%) too low, the 5 splittings on the surface 0.29 eV (31%) too low and the 3 recombinations 0.28 eV (22%) too high. In rev-vdW-DF2, 29 differences between them of over 0.2 eV (0.87 on average) were 58% off, and 86% had the right sign. So rev-vdW-DF2 missed our pass mark (0.2 eV and 25%, with differences under 50% off and 85% right in sign). RPBE met it. Trends between faces are barely tested. No measured case had a halogen, a precursor or a large ligand, or was on Mo or a silicide.", "A random 162 steps were searched again on PET-MAD alone, about three times as hard and from another seed. In rev-vdW-DF2 its top was over 0.1 eV lower (about 14% of a typical barrier) in 24, and that much higher in 11. Only 10 of the lower ones were converged saddles that lead to the products, and those were at most 0.5 eV lower.", "As a test of the program alone, VASP made r²SCAN+rVV10 single points on the same structures for 1099 steps of smaller fragments without spin. Its barriers differed from our DFT code's by a mean 0.004 eV (0.6% of their mean size), and by at most 0.03."], "outcome": "The top is a saddle that was converged on DFT's forces, with a negative curvature along its mode. DFT relaxations from its two sides gave the structures before and after it. Those could stop at 0.05 eV/Å, so either may be a shelf and no true minimum.", "top_above_the_reactants_eV": {"rev-vdW-DF2": 0.19, "r²SCAN+rVV10": 0.19, "optB88-vdW": 0.2, "RPBE": 0.2, "range": "0.01 eV, 5% of their mean size (0.01 eV without RPBE)"}, "reaction_energy_eV": {"rev-vdW-DF2": 0.13, "r²SCAN+rVV10": 0.16, "optB88-vdW": 0.11, "RPBE": 0.15, "range": "0.05 eV, 36% of their mean size (0.05 eV without RPBE)", "signs": "agree"}, "rates": {"about": "By transition-state theory, at kT/h over the highest in free energy of the top and the two sides, with no tunnelling, diffusion or count of equivalent paths. Where two fragments meet, a constant is per site, and is to be multiplied by both coverages. The adsorbate's atoms vibrate harmonically on a rigid slab, with imaginary modes and those under 50 cm⁻¹ raised to that, which understates the entropy of what is loosely bound.", "°C": [200, 300, 400], "forward": {"rev-vdW-DF2_zero_point_change_to_the_top_eV": -0.02, "rev-vdW-DF2_prefactor_over_the_top_at_300_°C_per_s": "4.0e+12", "log10_rate_constant_per_s": {"rev-vdW-DF2": [10.7, 11.1, 11.3], "r²SCAN+rVV10": [10.8, 11.1, 11.4], "optB88-vdW": [10.6, 11.0, 11.3], "RPBE": [10.7, 11.0, 11.3], "range": [0.2, 0.1, 0.1], "range_without_RPBE": [0.2, 0.1, 0.1]}}, "backward": {"rev-vdW-DF2_zero_point_change_to_the_top_eV": -0.01, "rev-vdW-DF2_prefactor_over_the_top_at_300_°C_per_s": "2.7e+12", "log10_rate_constant_per_s": {"rev-vdW-DF2": [11.9, 12.0, 12.1], "r²SCAN+rVV10": [12.3, 12.3, 12.3], "optB88-vdW": [11.6, 11.8, 11.9], "RPBE": [12.1, 12.1, 12.2], "range": [0.7, 0.5, 0.4], "range_without_RPBE": [0.7, 0.5, 0.4]}}}, "in_rev-vdW-DF2": {"apart": {"SiHCl2*": "Si to 2 Co and 3 Si; H to 1 Co; Cl to 1 Co", "Cl*": "Cl to 1 Co and 1 Si", "SiHCl*": "Si to 2 Co and 3 Si; Cl to 1 Co"}, "along_the_path": {"before": {"eV_against_the_top_on_the_structures_mesh": -0.2, "parting_Si2–Cl4_Å": 2.26, "bonded": "Si to 2 Co and 3 Si; H to 1 Co; Cl to 1 Co"}, "top": {"eV_against_the_top_on_the_structures_mesh": 0.0, "parting_Si2–Cl4_Å": 2.82, "bonded": "Si to 2 Co and 1 Si; H to 1 Co; Cl to 1 Co and 1 Si"}, "after": {"eV_against_the_top_on_the_structures_mesh": -0.02, "parting_Si2–Cl4_Å": 3.21, "bonded": "Si to 2 Co and 1 Si; H to 1 Co; Cl to 1 Co and 1 Si"}}, "at_the_top": {"bonds_to_the_slab_Å": {"Si2–Co(s)": [2.21, 2.22], "Si2–Si(s)": [2.45], "H3–Co(s)": [1.61], "Cl4–Co(s)": [2.35], "Cl4–Si(s)": [2.43]}, "own_bonds_Å": {"Cl1–Si2": 2.06, "Si2–H3": 1.72}, "bader_charge_e": -0.34, "bader_charges_e": {"Cl1": -0.72, "Si2": 1.38, "H3": -0.42, "Cl4": -0.58}, "work_function_eV": {"clean": 4.79, "with_it": 4.95}, "d_band_centre_of_the_bonded_atoms_when_clean_eV": -1.15, "largest_move_of_a_slab_atom_Å": 0.19, "wavenumbers_cm-1": "51i 66 84 127 137 204 237 271 468 568 893 1597", "structure_Å": "Cl1 0.00 0.00 3.15; Si2 -0.53 0.72 1.29; H3 -2.04 1.49 1.61; Cl4 0.82 3.10 2.01; Co(s) 0.23 0.60 -0.77; Si(s) -1.44 -1.13 -0.04; Co(s) -2.31 1.18 0.05; Si(s) 1.84 2.14 0.03; Co(s) 0.70 4.26 -0.02"}}, "run_times": ["a search for a fragment's poses with the learned potential PET-MAD (100 atoms): 663 s on 16 vCPUs (AMD EPYC).", "a search for a step's saddles with the learned potential PET-MAD (100 atoms): 523 s on 16 vCPUs (AMD EPYC).", "rev-vdW-DF2 search for a saddle and its ends in our DFT code, with the learned potential PET-MAD choosing the steps (100 atoms): 654 s on 16 vCPUs (AMD EPYC).", "rev-vdW-DF2 relaxation of a slab in our DFT code (96 atoms): 26 s on 16 vCPUs (AMD EPYC).", "rev-vdW-DF2 single point on a slab in our DFT code, with a search for lower electronic states, 3 runs (96 to 100 atoms): 18 to 514 s each on 16 vCPUs (AMD EPYC).", "r²SCAN+rVV10 single point on a slab in our DFT code, with a search for lower electronic states, 2 runs (96 to 100 atoms): 173 to 224 s each on 16 vCPUs (AMD EPYC).", "optB88-vdW single point on a slab in our DFT code, with a search for lower electronic states, 2 runs (96 to 100 atoms): 42 to 43 s each on 16 vCPUs (AMD EPYC).", "RPBE single point on a slab in our DFT code, with a search for lower electronic states, 2 runs (96 to 100 atoms): 36 to 58 s each on 16 vCPUs (AMD EPYC).", "searches for saddles and their ends with a learned potential, and not DFT (100 atoms): 15 s on one shared H100.", "rev-vdW-DF2 force constants of an adsorbate by finite differences in our DFT code (100 atoms): 453 s on 16 vCPUs (AMD EPYC)."]}